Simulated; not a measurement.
{"formula": "ZnGa4Al5", "space_group": "Pmmm", "property": "electric field gradients and quadrupole couplings", "method": {"name": "r²SCAN", "program": "dft", "known_error": "In our tests on 74 crystals, 83 quadrupole couplings of various elements lay typically 10% from the measured ones, and within 25% four times in five, though small ones can be far off."}, "notes": ["The gradients are for atoms at rest. Vzz is the tensor's principal value of largest size. A coupling is the size of eQVzz/h, for the isotope's tabulated quadrupole moment Q (Stone, IAEA, INDC(NDS)-0833, 2021). A site's number counts its element's sites in the structure's order."], "caution": "Some of these results are doubtful; see the notes after them.", "structure": {"cell": {"a": 2.844, "b": 2.88, "c": 19.866}, "sites": [["Zn", "1a", 0, 0, 0], ["Ga", "2q", 0, 0, 0.1971], ["Ga", "2q", 0, 0, 0.3993], ["Al", "1h", 0.5, 0.5, 0.5], ["Al", "2t", 0.5, 0.5, 0.095], ["Al", "2t", 0.5, 0.5, 0.2981]], "relaxed_in": "r²SCAN", "starting_structure": "a calculated one from the Alexandria database"}, "values": {"sites": {"Zn": {"Vzz_1e21_V_per_m2": -1.21, "asymmetry": 0.24, "isotope": "67Zn", "quadrupole_coupling_size_MHz": 3.56, "highest_NQR_line_MHz": 1.06}, "Ga1": {"Vzz_1e21_V_per_m2": -2.01, "asymmetry": 0.17, "isotope": "69Ga", "quadrupole_coupling_size_MHz": 8.32, "highest_NQR_line_MHz": 4.18}, "Ga2": {"Vzz_1e21_V_per_m2": -2.22, "asymmetry": 0.17, "isotope": "69Ga", "quadrupole_coupling_size_MHz": 9.19, "highest_NQR_line_MHz": 4.62}, "Al1": {"Vzz_1e21_V_per_m2": 0.57, "asymmetry": 0.41, "Vzz_axis": "along c", "isotope": "27Al", "quadrupole_coupling_size_MHz": 2.03, "highest_NQR_line_MHz": 0.592}, "Al2": {"Vzz_1e21_V_per_m2": 0.52, "asymmetry": 0.46, "Vzz_axis": "along c", "isotope": "27Al", "quadrupole_coupling_size_MHz": 1.86, "highest_NQR_line_MHz": 0.537}, "Al3": {"Vzz_1e21_V_per_m2": 0.51, "asymmetry": 0.44, "Vzz_axis": "along c", "isotope": "27Al", "quadrupole_coupling_size_MHz": 1.82, "highest_NQR_line_MHz": 0.527}}}, "ground_state": {"method": "r²SCAN", "program": "dft", "energy_above_hull_meV_per_atom": 89, "magnetic_order": "none"}, "notes_on_the_results": {"notes": ["At Al3, a coarser mesh of k-points changes the gradient by 12%.", "By Löwdin's projections, Al1's p orbital along the axis of Vzz holds 0.59 electrons, and the two across it 0.63 each on average; Al2's p orbital along the axis of Vzz holds 0.80 electrons, and the two across it 0.75 each on average; Al3's p orbital along the axis of Vzz holds 0.60 electrons, and the two across it 0.63 each on average. These counts move charge from anions to cations, so they compare only between sites with like neighbours, and to about 0.03 electron. In our tests an imbalance of under 0.2 electron followed the gradient poorly.", "At Zn, Ga1 and Ga2, a coarser mesh of k-points may change the gradient by up to a quarter, or by 0.04 × 10²¹ V/m² where it is small.", "The remaining notes are on the crystal's structure and ground state.", "The crystal's structure is within 0.1 Å of space group P4/mmm.", "The crystal's relaxation began in space group P-1 with 10 atoms in the primitive cell, and ended within 0.03 Å of the higher symmetry of space group Pmmm."]}, "run_times": {"this_property": ["r²SCAN single point with electric field gradients, 2 runs (10 atoms): 23 s (1,144 k-points) and 50 s (2,394 k-points) on 16 vCPUs (AMD EPYC).", "r²SCAN single point (10 atoms, 560 k-points): 21 s on 16 vCPUs (AMD EPYC).", "Together these used 25 vCPU-minutes."]}}